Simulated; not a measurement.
{"formula": "Dy2Ni3B6", "space_group": "Cmmm", "property": "orbital make-up of the electronic states", "method": {"name": "r²SCAN, with Löwdin's projections of the states", "program": "our DFT code", "known_error": "In our tests on 61 crystals, our DFT code and VASP agreed within 0.05 eV on a centre and 1 point on a share nine times in ten, but another choice of orbitals often changes a share by 10 to 60% of itself, and typically moves a centre by 0.1 eV, or by 0.3 for an early metal's d and 0.7 for a metal's p."}, "notes": ["Our DFT code projects the states on free atoms' orbitals, made orthogonal by Löwdin's method, and our own script averages over energy, so counts and shares are approximate.", "A shell's centre is the mean energy of the middle 80% of its filled states, over all its element's atoms, and its marks are the means around their 10% and 90% points. Its count includes its share of the bonds, so a formally empty shell has one too.", "Energies are from the Fermi level, and states are counted down to −12 eV, or −17 for Dy 5d and B 2p. A shell may have gaps between its marks, so its centre is a mean and needn't be a level. Weight in a distant band can pull a mark far out, and the centre too.", "Densities of states are of both spins, and are converged to about 5%, except beside narrow peaks and in dips. Those at the Fermi level are averaged over about 0.1 eV, so beside a steep edge they take in its tail.", "The rest of the states lies in shells that aren't named, such as most elements' outer s, or in no orbital, as between the atoms. Most metals' empty p shells aren't projected on, so their neighbours' counts and shares take in part of that weight.", "The d shell of Dy is wide enough to take in part of the neighbours' states, so its weight in the filled states and at the Fermi level can be too high.", "The remaining notes are on the crystal's structure and ground state.", "Dy is calculated as trivalent, with its 4f electrons held in the core, so their moment and levels are left out. Its PAW file is pslibrary's, regenerated with an added f projector that was set by agreement with VASP."], "caution": "The crystal's structure or ground state is in some doubt; see the notes after the results.", "values": {"filled_shells": {"Dy 5d": {"electrons_per_atom": 2.1, "centre_eV": -3.79, "lower_mark_eV": -9.2, "upper_mark_eV": -0.8}, "Ni 3d": {"electrons_per_atom": 8.7, "centre_eV": -2.62, "lower_mark_eV": -4.3, "upper_mark_eV": -1.2}, "B 2p": {"electrons_per_atom": 2.6, "centre_eV": -4.23, "lower_mark_eV": -8.9, "upper_mark_eV": -1.1}}, "states_at_the_fermi_level_per_eV_per_atom": 0.32, "mean_states_per_eV_per_atom_in_ranges_from_the_fermi_level": {"−1.5 to 0 eV": 0.44, "−0.3 to 0 eV": 0.3, "0 to 0.3 eV": 0.37, "0 to 1.5 eV": 0.32}, "shares_at_the_fermi_level_percent": {"Ni 3d": 41, "B 2p": 28, "Dy 5d": 24, "the rest": 6}, "states_at_the_fermi_level_per_eV_per_atom_of_its_element": {"Dy 5d": 0.42, "Ni 3d": 0.48, "B 2p": 0.17}}, "structure": {"cell": {"a": 7.694, "b": 8.627, "c": 3.455}, "sites": [["Dy", "4i", 0, 0.2249, 0], ["Ni", "2c", 0.5, 0, 0.5], ["Ni", "4g", 0.2736, 0, 0], ["B", "4h", 0.1133, 0, 0.5], ["B", "8q", 0.2344, 0.3508, 0.5]], "relaxed_in": "r²SCAN", "starting_structure": "a calculated one from the Materials Project"}, "ground_state": {"method": "r²SCAN", "program": "our DFT code", "energy_above_hull_meV_per_atom": 4, "magnetic_order_without_4f_moments": "ferromagnetic", "kind_of_order_is_decided_in_this_method": false}, "notes_on_the_results": {"notes": ["Within 1.5 eV of the Fermi level the density of states, per eV and atom and averaged over about 0.1 eV, is highest (0.79) at the lower end of that range. Within 1.5 eV of the Fermi level it is lowest (0.23) at the upper end of that range.", "The remaining notes are on the crystal's structure and ground state.", "The magnetic order is undecided, since the lowest states are too close to rank with confidence. DFT often gives a metal weak moments, outside its 4f shells, that the real one lacks, so this one's may not be real."]}, "run_times": {"this_property": ["Our DFT code, r²SCAN single point with density of states (11 atoms, 360 k-points, 2,736-point k-mesh for the density of states, spin-polarised): 45 s on 16 vCPUs (AMD EPYC)."]}}